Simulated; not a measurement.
{"formula": "SrPd6Si4", "space_group": "P-6m2", "property": "orbital make-up of the electronic states", "method": {"name": "r²SCAN, with Löwdin's projections of the states", "program": "our DFT code", "known_error": "In our tests on 61 crystals, our DFT code and VASP agreed within 0.05 eV on a centre and 1 point on a share nine times in ten, but another choice of orbitals often changes a share by 10 to 60% of itself, and typically moves a centre by 0.1 eV, or by 0.3 for an early metal's d and 0.7 for a metal's p."}, "notes": ["Our DFT code projects the states on free atoms' orbitals, made orthogonal by Löwdin's method, and our own script averages over energy, so counts and shares are approximate.", "A shell's centre is the mean energy of the middle 80% of its filled states, over all its element's atoms, and its marks are the means around their 10% and 90% points. Its count includes its share of the bonds, so a formally empty shell has one too.", "Energies are from the Fermi level, and states are counted down to −12 eV, or −17 for Si 3p. A shell may have gaps between its marks, so its centre is a mean and needn't be a level. Weight in a distant band can pull a mark far out, and the centre too.", "Densities of states are of both spins, and are converged to about 5%, except beside narrow peaks and in dips. Those at the Fermi level are averaged over about 0.1 eV, so beside a steep edge they take in its tail.", "The rest of the states lies in shells that aren't named, such as most elements' outer s, or in no orbital, as between the atoms. Most metals' empty p shells aren't projected on, so their neighbours' counts and shares take in part of that weight.", "The empty d shell of Sr is projected on for the shares, and not for the counts.", "The d shell of Sr is wide enough to take in part of the neighbours' states, so its weight at the Fermi level can be too high."], "structure": {"cell": {"a": 7.063, "c": 4.004}, "sites": [["Sr", "1a", 0, 0, 0], ["Pd", "3j", 0.533, 0.467, 0], ["Pd", "3k", 0.2008, 0.7992, 0.5], ["Si", "1c", "1/3", "2/3", 0], ["Si", "3k", 0.7977, 0.2023, 0.5]], "relaxed_in": "r²SCAN", "starting_structure": "a calculated one from the Alexandria database"}, "values": {"filled_shells": {"Pd 4d": {"electrons_per_atom": 9.3, "centre_eV": -4.02, "lower_mark_eV": -6.1, "upper_mark_eV": -2.3}, "Si 3p": {"electrons_per_atom": 2.9, "centre_eV": -4.21, "lower_mark_eV": -7.1, "upper_mark_eV": -0.8}}, "states_at_the_fermi_level_per_eV_per_atom": 0.33, "mean_states_per_eV_per_atom_in_ranges_from_the_fermi_level": {"−1.5 to 0 eV": 0.35, "−0.3 to 0 eV": 0.3, "0 to 0.3 eV": 0.35, "0 to 1.5 eV": 0.35}, "shares_at_the_fermi_level_percent": {"Si 3p": 38, "Pd 4d": 34, "Sr 4d": 11, "the rest": 17}, "states_at_the_fermi_level_per_eV_per_atom_of_its_element": {"Sr 4d": 0.42, "Pd 4d": 0.21, "Si 3p": 0.35}}, "ground_state": {"method": "r²SCAN", "program": "our DFT code", "energy_above_hull_meV_per_atom": 5, "magnetic_order": "none"}, "notes_on_the_results": {"notes": ["Within 1.5 eV of the Fermi level the density of states, per eV and atom and averaged over about 0.1 eV, is highest (0.51) at +0.60 eV. It stays above half of that from −1.63 to +1.03 eV, which reaches beyond those 1.5 eV. Within 1.5 eV of the Fermi level it is lowest (0.22) at +1.20 eV."]}, "run_times": {"this_property": ["Our DFT code, r²SCAN single point with density of states, 2 runs (11 atoms, 324 k-points, 1,936-point k-mesh for the density of states): 26 to 27 s each on 16 vCPUs (AMD EPYC).", "Of these, the runs added for the analysis of the shells (methods run: r²SCAN) used 6.9 vCPU-minutes.", "Of these, the runs added for the analysis of the Fermi level (methods run: r²SCAN) used 7.2 vCPU-minutes.", "A calculation may also rest on runs that weren't added for it."]}}